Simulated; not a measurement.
{"formula": "RbSr3Br7", "space_group": "C2/m", "property": "orbital make-up of the electronic states", "method": {"name": "r²SCAN+rVV10, with Löwdin's projections of the states", "program": "our DFT code", "known_error": "In our tests on 61 crystals, our DFT code and VASP agreed within 0.05 eV on a centre and 1 point on a share nine times in ten, but another choice of orbitals often changes a share by 10 to 60% of itself, and typically moves a centre by 0.1 eV, or by 0.3 for an early metal's d and 0.7 for a metal's p."}, "notes": ["Our DFT code projects the states on free atoms' orbitals, made orthogonal by Löwdin's method, and our own script averages over energy, so counts and shares are approximate.", "A shell's centre is the mean energy of the middle 80% of its filled states, over all its element's atoms, and its marks are the means around their 10% and 90% points. Its count includes its share of the bonds, so a formally empty shell has one too.", "Energies are from the valence-band top, and states are counted down to −17 eV. A shell may have gaps between its marks, so its centre is a mean and needn't be a level. Weight in a distant band can pull a mark far out, and the centre too.", "The shares of the highest filled and the lowest empty state are means over any states that are degenerate with them. Those within 0.3 eV can differ, since a flatter band nearby can outweigh that state.", "The empty d shell of Sr is projected on for the shares, and not for the counts.", "The d shell of Sr is wide enough to take in part of the neighbours' states, so its weight in the filled states can be too high.", "These states are calculated without spin–orbit coupling, which would split Br 4p and Rb 4p.", "The remaining notes are on the crystal's structure and ground state.", "The gap of a halide in r²SCAN+rVV10 is typically 25 to 35% too narrow, by our tests."], "caution": "Some of these results are doubtful; see the notes after them.", "structure": {"cell": {"a": 9.608, "b": 11.177, "c": 7.527, "beta": 108.59}, "sites": [["Rb", "2a", 0, 0, 0], ["Sr", "2b", 0, 0.5, 0], ["Sr", "4h", 0, 0.271, 0.5], ["Br", "2c", 0, 0, 0.5], ["Br", "4i", 0.3476, 0, 0.2871], ["Br", "8j", 0.1756, 0.2924, 0.2244]], "relaxed_in": "r²SCAN+rVV10", "starting_structure": "a calculated one from the Alexandria database"}, "values": {"filled_shells": {"Rb 4p": {"electrons_per_atom": 6.0, "centre_eV": -9.54, "lower_mark_eV": -9.6, "upper_mark_eV": -9.5}, "Br 4p": {"electrons_per_atom": 5.8, "centre_eV": -1.36, "lower_mark_eV": -2.3, "upper_mark_eV": -0.5}}, "shares_within_0.3_eV_of_the_valence_band_top_percent": {"Br 4p": 97, "Sr 4d": 2, "the rest": 1}, "shares_within_0.3_eV_of_the_conduction_band_bottom_percent": {"Sr 4d": 10, "Br 4p": 3, "the rest": 87}, "shares_of_the_highest_filled_state_percent": {"Br 4p": 100}, "shares_of_the_lowest_empty_state_percent": {"Sr 4d": 8, "Br 4p": 1, "the rest": 92}}, "ground_state": {"method": "r²SCAN+rVV10", "program": "our DFT code", "energy_above_hull_meV_per_atom": 58, "magnetic_order": "none"}, "notes_on_the_results": {"notes": ["The highest energy at which Rb 4p holds most of the states is −9.46 eV, and the next band begins 6.75 eV above that.", "The rest of the states lies in shells that aren't named, such as most elements' outer s, or in no orbital, as between the atoms. At the conduction-band bottom it is so large that the named shells are a poor description. Most metals' empty p shells aren't projected on, so their neighbours' counts and shares take in part of that weight."]}, "run_times": {"this_property": ["Our DFT code, r²SCAN+rVV10 single point with density of states, 2 runs (11 atoms, 4×4×4 k-mesh, 8×8×8 k-mesh for the density of states): 74 to 75 s each on 16 vCPUs (Intel Xeon).", "Of these, the runs added for the analysis of the shells (methods run: r²SCAN+rVV10) used 20 vCPU-minutes.", "Of these, the runs added for the analysis of the band edges (methods run: r²SCAN+rVV10) used 20 vCPU-minutes.", "A calculation may also rest on runs that weren't added for it."]}}